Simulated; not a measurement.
{"title": "A matched pair for the selective deposition of Mo: Mo(CO)₆, with no inhibitor, on H-terminated Si and on SiO₂", "precursor": "Mo(CO)₆ [hexacarbonylmolybdenum]", "co-reactant": "H₂ [hydrogen]", "series": ["Selective deposition: Mo(CO)₆ [hexacarbonylmolybdenum], with no inhibitor, on two surfaces. The first is each member in turn, and the second is amorphous SiO₂ with 4.1 OH per nm²", "Selective deposition: each precursor, with no inhibitor, on two surfaces. The first is Si(100)-(2×1), with one H on each dimer atom, and the second is amorphous SiO₂ with 4.1 OH per nm²"], "method": "Plane-wave PAW DFT, on periodic slabs. Learned potentials quenched any glass and proposed the poses and paths, and r²SCAN+rVV10 refined the lowest, so it gives the structures, bond lengths and charges. The other functionals' energies are single points on those structures, with hybrids only where the slab has a gap. A lower pose or path may exist, and only a few sorts of first reaction were searched.", "known_errors": "Such calculations failed our test of whether they predict a measured selectivity. A kinetic rule, which we fixed beforehand, turned their energies into a call of growth on one surface, on the other, or with no selectivity. It was right for 22 of 50 published cases (44%), where always saying “no selectivity” is right for 25. Of the 25 selective cases it got 6 and had 3 backwards, and it called 9 of the other 25 selective. Where all the functionals agreed it was right for 19 of 38. On 24 further cases it got 11, as does that same guess. This tests the slabs, the energies and that rule together, and says nothing of any one energy's accuracy. The simpler comparisons of rates that are given here weren't tested themselves, and neither they nor the methods' agreement should be read as a forecast of whether or where a film grows. Each surface is one small, ideal patch, which is taken to stay as it is. A rate is that of the most reactive site that was found, however scarce, so a face with few such sites can seem as reactive as one with many. Steps, grain boundaries, dirt, later reactions, the precursor's decomposition in the gas and the growth of nuclei are left out, so a ratio of first steps' rates isn't a film's selectivity. This method's transition states missed our check against measurements: r²SCAN+rVV10 put 18 of 19, mostly of small molecules on silicon and metals, lower against the gas than experiments do, and was off by 0.38 eV on average (76% of their mean size, or 3.7 decades in a rate at 250 °C), and rev-vdW-DF2 by 0.30 eV (59%). A second check judged r²SCAN+rVV10's mean errors by pass marks that we fixed beforehand. Its measurements are mostly of small molecules, and its desorptions mostly of weakly bound ones, near 200 K. The 55 free-energy barriers to desorption from metals were 22% off, mostly too high, which passes, but is no better than guessing one value for all (rev-vdW-DF2 was 30% off, mostly too low, and misses). Without Au and Ag r²SCAN+rVV10's error is 32%, which would miss. The 31 on bare oxides and graphite were 18% off, which passes (rev-vdW-DF2 was 29% off, and misses). The 20 prefactors of desorption were 1.5 decades off, mostly too high, which only just passes, but is no better than guessing one value for all. The 16 free-energy barriers to a first reaction on metals were 26% off, mostly too low, which misses (rev-vdW-DF2 was 26% off, mostly too low, and misses). The 14 free-energy barriers to a layer's decomposition on metals were 51% off, mostly too high, which misses, and is no better than guessing one value for all (rev-vdW-DF2 was 50% off, and misses). The worst was four times too high, in a perfect layer that left its fragments no free site, and 3 more layers gave no value. The 10 chances that a precursor reacts at a collision were 4.2 decades off, too high in 8, which misses, and is no better than guessing one value for all (rev-vdW-DF2 was 4.0 decades off, too high in 8, and misses). About half of those references are our estimates from the dose that saturates a face, whereas the calculation is for its best site. The 12 chances that H₂ or CH₄ reacts at a collision with a metal were 1.6 decades off, too high in 12, which passes (rev-vdW-DF2 was 1.0 decades off, too high in 10, and passes). The 43 full layers' densities were 27% off, which misses. On metals the outcome was right for 42 of 43 molecules that react on heating, and 18 of 27 that leave whole, which misses. Another 5 of its slowest cases hadn't ended. No rate was checked for a precursor of Mo, Ru or Hf, on a native oxide, or for any precursor on a layer. Our H-terminated Si(100) is taken to keep all its H, but a dimer's loss of H₂ costs only 2.2 eV on average in r²SCAN+rVV10. So a hot face has some bare dimers, whose reactions are left out, and can outweigh those that are given. The SiO₂ slab isn't in its lowest form. The values here count from the slab as it was prepared, unless they say otherwise.", "definitions": "Energies are electronic ones, in eV, with no zero-point term. A binding energy, a top and a reaction energy count from the surface and the molecule apart, and are negative where they lie lower. A reaction's top is its highest saddle, or what stands in for one, and its products may lie higher still. Its barrier is that top above the whole molecule's bound state, as it's given. No barrier was searched between that state and the gas or a path's start, so the desorption barrier is taken as the binding's size. A reaction's values are those of the site where its path was followed, and its product may lie lower at another. A table of the fastest reaction's rates takes each method's own fastest at each temperature. A star marks what is bound to the surface, and ·H a molecule or ligand that has taken up a hydrogen.", "rates": {"about": "Rates are by transition-state theory, from each named method's energies on r²SCAN+rVV10's structures, with a value for each temperature. The spread is the range of the methods' logarithms. rev-vdW-DF2 and optB88-vdW are close kin, so their agreement shows little. Gases are ideal, with their translation, rigid rotation, symmetry number and spin. Calculated vibrations are r²SCAN+rVV10's harmonic ones, of the whole molecule and of the surface's light atoms that it engages. A small imaginary one counts as real, and any under 50 cm⁻¹ is raised to that. Every site is taken to cover 0.2 nm², to match the calculated one, to ignore its neighbours and to trap each molecule that strikes it while it's empty. Desorption follows from that by detailed balance. “At once” marks a constant over kT/h, about 10¹³ s⁻¹, where this theory fails and no spread is given. A reaction's rate is how fast an unreacted site is converted for good, if that were its only reaction. A product can fall back until its by-product leaves, or until a further step uses it up, which is assumed to take a second. Only the time that a site spends unreacted is counted, so a rate can exceed that step's. The rate includes the wait for a molecule, so it can't exceed the collisions, and methods that all reach that limit may still differ on the barrier. Tunnelling, other conformers and a weakly bound molecule's free gliding are left out, so the spread isn't the whole error. These are single steps on an ideal face, and not rates of growth.", "celsius": [150, 250, 350], "pressures_Pa": {"precursor": 10, "co-reactant": 100}}, "surfaces": {"H-terminated Si": {"is": "Si(100)-(2×1), with one H on each dimer atom", "note": "This is the flat monohydride, whereas a wafer that was last cleaned in HF is rougher and richer in H.", "slab's_band_edges_from_the_vacuum_eV": {"r²SCAN+rVV10": {"highest_filled": -5.24, "lowest_empty": -3.56}, "HSE06-D3(BJ)": {"highest_filled": -5.49, "lowest_empty": -3.37}}}, "SiO₂": {"is": "amorphous SiO₂ with 4.1 OH per nm²", "note": "This is one patch of 1.5 nm² of one glass, whose sites differ from each other and from other patches'. It has strained small rings, and hollows about 5 Å deep.", "slab's_band_edges_from_the_vacuum_eV": {"r²SCAN+rVV10": {"highest_filled": -8.15, "lowest_empty": -1.93}, "HSE06-D3(BJ)": {"highest_filled": -9.09, "lowest_empty": -1.75}}}}, "precursor_on_the_clean_surfaces": {"H-terminated Si": {"cell": "1.18 nm², 80 atoms before the gas, 2×2 k-points and 540 eV", "whole_molecule": {"held_by": "no bond or hydrogen bond, going by distances", "shortest_distances_Å": {"its C to the face's H": 2.84}, "binding_energy_eV": {"r²SCAN+rVV10": -0.41, "rev-vdW-DF2": -0.36, "optB88-vdW": -0.54, "HSE06-D3(BJ)": -0.55, "ωB97M-V": -0.51, "spread": "0.19 eV (46%)"}, "vibrations": "calculated", "desorption": {"log10_rate_constant_per_second": {"r²SCAN+rVV10": ["at once", "at once", "at once"], "rev-vdW-DF2": ["at once", "at once", "at once"], "optB88-vdW": [11.6, 12.5, "at once"], "HSE06-D3(BJ)": [11.4, 12.4, 13.1], "ωB97M-V": [11.9, 12.8, "at once"]}}}, "fastest_reaction_by_r²SCAN+rVV10_at_250_C": {"equation": "Mo(CO)₆ → Mo(CO)₅* + CO", "sort": "loss of its CO to the gas", "lengths_at_its_top_Å": {"Mo–C, parting": 3.03}, "barrier_eV": {"r²SCAN+rVV10": 1.44, "rev-vdW-DF2": 1.41, "optB88-vdW": 1.37, "HSE06-D3(BJ)": 1.39, "ωB97M-V": 1.39, "spread": "0.07 eV (5%)"}, "top_eV": {"r²SCAN+rVV10": 1.03, "rev-vdW-DF2": 1.05, "optB88-vdW": 0.84, "HSE06-D3(BJ)": 0.84, "ωB97M-V": 0.88, "spread": "0.21 eV (20%)"}, "reaction_energy_with_the_by_product_in_the_gas_eV": {"r²SCAN+rVV10": 0.56, "rev-vdW-DF2": 0.57, "optB88-vdW": 0.43, "HSE06-D3(BJ)": 0.34, "ωB97M-V": 0.27, "spread": "0.30 eV (54%)"}, "desorption_barrier_of_the_by_product_eV": {"r²SCAN+rVV10": 0.2, "rev-vdW-DF2": 0.19, "optB88-vdW": 0.25, "HSE06-D3(BJ)": 0.24, "ωB97M-V": 0.24, "spread": "0.06 eV (30%)"}, "vibrations": "calculated", "log10_prefactor_per_second_at_250_C": 13.6}, "log10_rate_of_the_fastest_reaction_per_site_per_second": {"r²SCAN+rVV10": [-12.2, -9.7, -8.0], "rev-vdW-DF2": [-12.5, -9.9, -8.2], "optB88-vdW": [-9.9, -7.9, -6.5], "HSE06-D3(BJ)": [-10.0, -7.9, -6.5], "ωB97M-V": [-10.4, -8.3, -6.8], "spread": [2.6, 2.0, 1.7]}}, "SiO₂": {"cell": "1.45 nm², 101 atoms before the gas, 1×1 k-points and 540 eV", "whole_molecule": {"held_by": "2 hydrogen bonds between its O and the face's H", "shortest_distances_Å": {"its O to the face's H": 1.9}, "bader_charge_of_the_bound_molecule_e": 0.0, "binding_energy_eV": {"r²SCAN+rVV10": -0.76, "rev-vdW-DF2": -0.64, "optB88-vdW": -0.95, "HSE06-D3(BJ)": -0.89, "ωB97M-V": -0.78, "spread": "0.31 eV (41%)"}, "vibrations": "calculated", "desorption": {"log10_prefactor_per_second_at_250_C": 17.6, "log10_rate_constant_per_second": {"r²SCAN+rVV10": [9.9, 11.4, 12.3], "rev-vdW-DF2": [11.3, 12.5, "at once"], "optB88-vdW": [7.5, 9.5, 10.8], "HSE06-D3(BJ)": [8.3, 10.1, 11.3], "ωB97M-V": [9.6, 11.1, 12.2], "spread": [3.8, 3.0, null]}}}, "fastest_reaction_by_r²SCAN+rVV10_at_250_C": {"equation": "Mo(CO)₆ → Mo(CO)₅* + CO", "sort": "loss of its CO to the gas", "lengths_at_its_top_Å": {"Mo–C, parting": 3.02, "Mo–O, forming": 2.88}, "barrier_eV": {"r²SCAN+rVV10": 1.13, "rev-vdW-DF2": 1.16, "optB88-vdW": 1.09, "HSE06-D3(BJ)": 1.14, "ωB97M-V": 0.99, "spread": "0.17 eV (15%)"}, "top_eV": {"r²SCAN+rVV10": 0.37, "rev-vdW-DF2": 0.52, "optB88-vdW": 0.14, "HSE06-D3(BJ)": 0.25, "ωB97M-V": 0.22, "spread": "0.38 eV (103%)"}, "reaction_energy_with_the_by_product_in_the_gas_eV": {"r²SCAN+rVV10": 0.25, "rev-vdW-DF2": 0.41, "optB88-vdW": 0.06, "HSE06-D3(BJ)": 0.16, "ωB97M-V": 0.05, "spread": "0.36 eV (144%)"}, "desorption_barrier_of_the_by_product_eV": {"r²SCAN+rVV10": 0.11, "rev-vdW-DF2": 0.09, "optB88-vdW": 0.14, "HSE06-D3(BJ)": 0.12, "ωB97M-V": 0.11, "spread": "0.05 eV (45%)"}, "vibrations": "calculated", "log10_prefactor_per_second_at_250_C": 13.3}, "log10_rate_of_the_fastest_reaction_per_site_per_second": {"r²SCAN+rVV10": [-5.7, -4.7, -4.0], "rev-vdW-DF2": [-7.4, -6.1, -5.2], "optB88-vdW": [-2.9, -2.5, -2.1], "HSE06-D3(BJ)": [-4.2, -3.5, -3.0], "ωB97M-V": [-3.8, -3.2, -2.7], "spread": [4.5, 3.6, 3.1]}}}, "co_reactant_on_the_clean_surface": {"H-terminated Si": {"cell": "1.18 nm², 80 atoms before the gas, 2×2 k-points and 510 eV", "whole_molecule": {"held_by": "no bond or hydrogen bond, going by distances", "shortest_distances_Å": {"its H to the face's H": 2.64}, "binding_energy_eV": {"r²SCAN+rVV10": -0.04, "rev-vdW-DF2": -0.05, "optB88-vdW": -0.07, "HSE06-D3(BJ)": -0.08, "ωB97M-V": -0.08, "spread": "0.04 eV"}, "vibrations": "calculated", "desorption": {"log10_prefactor_per_second_at_250_C": 12.4, "log10_rate_constant_per_second": {"r²SCAN+rVV10": ["at once", 12.9, 12.8], "rev-vdW-DF2": [12.8, 12.8, 12.7], "optB88-vdW": [12.6, 12.6, 12.6], "HSE06-D3(BJ)": [12.5, 12.5, 12.4], "ωB97M-V": [12.5, 12.5, 12.5], "spread": [null, 0.4, 0.4]}}}, "fastest_reaction_by_r²SCAN+rVV10_at_250_C": {"equation": "H₂ → H* + H*, opening one of the face's Si–Si bonds", "sort": "scission of its H–H bond", "lengths_at_its_top_Å": {"H–H, parting": 0.88, "Si–Si, parting": 3.15, "H–Si, forming": 1.79}, "barrier_eV": {"r²SCAN+rVV10": 2.54, "rev-vdW-DF2": 2.47, "optB88-vdW": 2.51, "HSE06-D3(BJ)": 2.5, "ωB97M-V": 2.72, "spread": "0.25 eV (10%)"}, "top_eV": {"r²SCAN+rVV10": 2.5, "rev-vdW-DF2": 2.42, "optB88-vdW": 2.44, "HSE06-D3(BJ)": 2.42, "ωB97M-V": 2.64, "spread": "0.22 eV (9%)"}, "reaction_energy_eV": {"r²SCAN+rVV10": -0.21, "rev-vdW-DF2": -0.17, "optB88-vdW": -0.25, "HSE06-D3(BJ)": -0.23, "ωB97M-V": -0.33, "spread": "0.16 eV (76%)"}, "vibrations": "calculated", "log10_prefactor_per_second_at_250_C": 10.6}, "log10_rate_of_the_fastest_reaction_per_site_per_second": {"r²SCAN+rVV10": [-25.9, -20.1, -16.2], "rev-vdW-DF2": [-24.8, -19.3, -15.5], "optB88-vdW": [-25.2, -19.5, -15.7], "HSE06-D3(BJ)": [-24.8, -19.3, -15.5], "ωB97M-V": [-27.5, -21.5, -17.3], "spread": [2.7, 2.2, 1.8]}}}, "co_reactant_on_what_the_precursor_leaves_at_250_C": {"H-terminated Si": {"the_fragment": "It's the product of Mo(CO)₆ → Mo(CO)₅* + CO. The fragment is taken as given. By r²SCAN+rVV10 at 250 °C and 10 Pa it forms at 10^-9.7 s⁻¹ for each site. An atom that is called the face's may be the fragment's.", "cell": "1.18 nm², 91 atoms before the gas, 2×2 k-points and 540 eV", "whole_molecule": {"held_by": "no bond or hydrogen bond, going by distances", "shortest_distances_Å": {"its H to the face's H": 2.53}, "binding_energy_eV": {"r²SCAN+rVV10": -0.06, "rev-vdW-DF2": -0.07, "optB88-vdW": -0.1, "HSE06-D3(BJ)": -0.09, "ωB97M-V": -0.1, "spread": "0.04 eV"}, "vibrations": "calculated", "desorption": {"log10_prefactor_per_second_at_250_C": 12.0, "log10_rate_constant_per_second": {"r²SCAN+rVV10": [12.4, 12.3, 12.3], "rev-vdW-DF2": [12.3], "optB88-vdW": [11.9, 12.0, 12.0], "HSE06-D3(BJ)": [12.0, 12.0, 12.0], "ωB97M-V": [11.9, 12.0, 12.0]}}}, "fastest_reaction_by_r²SCAN+rVV10_at_250_C": {"equation": "Mo(CO)₅* + H₂ → Mo(CO)₄(H₂)* + CO", "sort": "displacement of the fragment's CO", "lengths_at_its_top_Å": {"Mo–C, parting": 3.02, "Mo–H, forming": 2.62}, "barrier_eV": {"r²SCAN+rVV10": 1.53, "rev-vdW-DF2": 1.56, "optB88-vdW": 1.55, "HSE06-D3(BJ)": 1.45, "ωB97M-V": 1.4, "spread": "0.16 eV (10%)"}, "top_eV": {"r²SCAN+rVV10": 1.47, "rev-vdW-DF2": 1.49, "optB88-vdW": 1.45, "HSE06-D3(BJ)": 1.36, "ωB97M-V": 1.3, "spread": "0.19 eV (13%)"}, "reaction_energy_with_the_by_product_in_the_gas_eV": {"r²SCAN+rVV10": 1.11, "rev-vdW-DF2": 1.13, "optB88-vdW": 1.16, "HSE06-D3(BJ)": 1.03, "ωB97M-V": 0.85, "spread": "0.31 eV (28%)"}, "desorption_barrier_of_the_by_product_eV": {"r²SCAN+rVV10": 0.11, "rev-vdW-DF2": 0.1, "optB88-vdW": 0.14, "HSE06-D3(BJ)": 0.13, "ωB97M-V": 0.11, "spread": "0.04 eV (36%)"}, "vibrations": "calculated", "notes_on_the_results": {"doubts": ["A path with a saddle 0.17 eV lower was passed over, for its poorer product or its other stages."]}}, "log10_rate_of_the_fastest_reaction_per_site_per_second": {"rev-vdW-DF2": [-12.4, -8.9, -6.5], "optB88-vdW": [-11.9, -8.5, -6.1], "HSE06-D3(BJ)": [-10.8, -7.5, -5.3], "ωB97M-V": [-10.2, -7.1, -4.9]}}, "SiO₂": {"the_fragment": "It's the product of Mo(CO)₆ → Mo(CO)₅* + CO. The fragment is taken as given. By r²SCAN+rVV10 at 250 °C and 10 Pa it forms at 10^-4.7 s⁻¹ for each site. An atom that is called the face's may be the fragment's.", "cell": "1.45 nm², 112 atoms before the gas, 1×1 k-points and 540 eV", "doubts": ["Some of these results are doubtful; see the notes after them."], "whole_molecule": {"held_by": "no bond or hydrogen bond, going by distances", "shortest_distances_Å": {"its H to the face's Si": 3.43}, "bader_charge_of_the_bound_molecule_e": 0.0, "binding_energy_eV": {"r²SCAN+rVV10": -0.07, "rev-vdW-DF2": -0.12, "optB88-vdW": -0.1, "HSE06-D3(BJ)": -0.1, "ωB97M-V": -0.05, "spread": "0.07 eV"}, "vibrations": "calculated", "desorption": {"log10_prefactor_per_second_at_250_C": 11.3, "log10_rate_constant_per_second": {"r²SCAN+rVV10": [11.5, 11.5, 11.5], "rev-vdW-DF2": [10.9, 11.0, 11.0], "optB88-vdW": [11.2, 11.2, 11.2], "HSE06-D3(BJ)": [11.1, 11.2, 11.2], "ωB97M-V": [11.7, 11.7, 11.6], "spread": [0.8, 0.7, 0.6]}}}, "fastest_reaction_by_r²SCAN+rVV10_at_250_C": {"equation": "Mo(CO)₅* + H₂ → Mo(CO)₅(H₂), which leaves the face", "sort": "displacement of the whole fragment from the face", "lengths_at_its_top_Å": {"Mo–O, parting": 3.05, "Mo–H, forming": 2.65}, "barrier_eV": {"r²SCAN+rVV10": 0.42, "rev-vdW-DF2": 0.44, "optB88-vdW": 0.45, "HSE06-D3(BJ)": 0.39, "ωB97M-V": 0.41, "spread": "0.06 eV (14%)"}, "top_eV": {"r²SCAN+rVV10": 0.35, "rev-vdW-DF2": 0.31, "optB88-vdW": 0.36, "HSE06-D3(BJ)": 0.29, "ωB97M-V": 0.36, "spread": "0.07 eV (20%)"}, "reaction_energy_with_the_by_product_in_the_gas_eV": {"r²SCAN+rVV10": 0.83, "rev-vdW-DF2": 0.69, "optB88-vdW": 1.06, "HSE06-D3(BJ)": 0.88, "ωB97M-V": 0.79, "spread": "0.37 eV (45%)"}, "desorption_barrier_of_the_by_product_eV": {"r²SCAN+rVV10": 0.82, "rev-vdW-DF2": 0.72, "optB88-vdW": 0.97, "HSE06-D3(BJ)": 0.97, "ωB97M-V": 0.81, "spread": "0.25 eV (30%)"}, "vibrations": "calculated", "log10_prefactor_per_second_at_250_C": 10.7}, "log10_rate_of_the_fastest_reaction_per_site_per_second": {"r²SCAN+rVV10": [0.0, 1.2, 1.9], "rev-vdW-DF2": [0.7, 1.6, 2.2], "optB88-vdW": [-2.5, -0.1, 1.4], "HSE06-D3(BJ)": [-0.3, 1.5, 2.3], "ωB97M-V": [0.1, 1.2, 1.9], "spread": [3.2, 1.7, 0.9]}, "other_reactions": [{"equation": "Mo(CO)₅* + H₂ → Mo(CO)₄(H₂)* + CO", "doubts": ["Some of these results are doubtful; see the notes after them."], "r²SCAN+rVV10": {"top_eV": 1.08, "reaction_energy_with_the_by_product_in_the_gas_eV": 0.98}, "notes_on_the_results": {"doubts": ["Its saddle is DFT's version of a proposed path's top, and wasn't joined to the reactants and the product, so a higher one may lie on the way."]}}], "notes_on_the_results": {"doubts": ["D3's coefficients for Mo switch near these structures, by a step of about 0.08 eV for each such atom, so HSE06-D3(BJ)'s values are less sure."]}}}, "comparison": {"about": "These are calculated steps on ideal slabs, and no forecast of whether or where a film grows, even where the methods agree. A rule that we built on such steps called 22 of 50 published cases of selective deposition rightly (44%), where always saying “no selectivity” gets 25. What follows comes from the same states as the rates above. The precursor's uptake is how often an empty site gains it for at least a second. Where the bound molecule stays that long, every collision is assumed to count, less any that a calculated saddle before that state turns back. Otherwise it's the collisions times the chance of its likeliest reaction that leaves its central atom there. It has a range where a product can fall back or carry that atom off, or where the whole molecule, if it ignored its neighbours, would fill most sites but leaves within a second, as the further step that uses that state up takes a second or no time. Where r²SCAN+rVV10 has a by-product leave within that second, its calculated exit is the further step, and gives no range.", "log10_of_the_precursor's_uptake_on_H-terminated Si_over_that_on_SiO₂": {"r²SCAN+rVV10": [-6.5, -5.0, -4.0], "rev-vdW-DF2": [-5.0, -3.8, -3.0], "optB88-vdW": [-7.0, -5.4, -4.3], "HSE06-D3(BJ)": [-5.7, -4.4, -3.5], "ωB97M-V": [-6.6, -5.1, -4.1], "spread": [2.0, 1.6, 1.3]}, "at_250_C": "By r²SCAN+rVV10, on H-terminated Si the precursor is taken up by reacting (Mo(CO)₆ → Mo(CO)₅* + CO), at about 10^-10 s⁻¹. On SiO₂ the precursor is taken up by reacting (Mo(CO)₆ → Mo(CO)₅* + CO), at about 10^-5 s⁻¹. Its calculated uptake is at least tenfold faster on SiO₂ by all 5 methods. It's under 10^-4 s⁻¹ on both by r²SCAN+rVV10 and rev-vdW-DF2."}, "run_times": {"about": "Measured hours of all the calculations that this pair draws on, most of which other records share. A card is a GPU.", "programs": ["dft", "dft", "PET-MAD-S 1.6.0", "simple-dftd3 1.7"], "r²SCAN+rVV10": {"core_hours": 356.6}, "rev-vdW-DF2": {"core_hours": 14.78}, "optB88-vdW": {"core_hours": 13.05}, "HSE06-D3(BJ)": {"core_hours": 40.9, "card_hours": 0.09}, "ωB97M-V": {"core_hours": 144.81, "card_hours": 0.24}, "searches, and other runs": {"core_hours": 98.62, "card_hours": 0.15}}}